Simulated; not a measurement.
{"formula": "Ca2Nb2O7", "space_group": "P2_1", "property": "Seebeck coefficient against doping and temperature", "of": {"carriers": "holes"}, "method": {"name": "Boltzmann equation at a constant relaxation time, on HSE06's bands with spin–orbit coupling, as our own script fitted them to its levels and r²SCAN's", "program": "The DFT code and BoltzTraP2 26.3.1", "known_error": "In our only tests with gaps over 1 eV in r²SCAN, on three oxides and TiCoSb, whose gaps reach 2.2 eV, it fell short of all 14 measured coefficients, typically by a third. Our checks add no k-points between the lines that a note describes, so a value can occasionally be off by several times what they show, above all where many bands cross near an edge, as in a supercell."}, "notes": ["Each mass is that of one parabolic band with as many holes and the same conductivity or Seebeck coefficient.", "The values without an axis are for grains of all orientations side by side. In so low a symmetry the axes are the conductivity's principal ones, which are found anew at each doping and temperature.", "While one sign of carrier conducts, the coefficient depends on how the relaxation time changes with energy, and not on its length. The second set of values has scattering in proportion to the density of states, which in doped crystals missed measurements by more, nearly always falling short, and sometimes had the wrong sign.", "Doping only moves the Fermi level in the static crystal's bands, which is crude at 10²¹ per cm³. Phonon drag and polarons are left out, and whether the crystal can be so doped or so heated isn't calculated.", "The remaining notes are on the crystal's structure and ground state.", "In a wide-gap oxide of Ti, V, Nb, Ta, Mo or W, the gap in r²SCAN is typically 0 to 15% below the measured edge of absorption, by our tests."], "caution": "Some of these results are doubtful; see the notes after them.", "structure": {"cell": {"a": 7.677, "b": 5.484, "c": 13.432, "beta": 98.31}, "sites": [["Ca", "2a", 0.1398, 0, 0.0661], ["Ca", "2a", 0.23, 0.4196, 0.4144], ["Ca", "2a", 0.2829, 0.9034, 0.6233], ["Ca", "2a", 0.3581, 0.4278, 0.8982], ["Nb", "2a", 0.0323, 0.4177, 0.616], ["Nb", "2a", 0.0784, 0.9368, 0.823], ["Nb", "2a", 0.4119, 0.4411, 0.1742], ["Nb", "2a", 0.4739, 0.9171, 0.382], ["O", "2a", 0.0163, 0.0981, 0.6807], ["O", "2a", 0.05, 0.6866, 0.52], ["O", "2a", 0.0731, 0.206, 0.9047], ["O", "2a", 0.1171, 0.611, 0.7244], ["O", "2a", 0.1358, 0.716, 0.9269], ["O", "2a", 0.1729, 0.3327, 0.1941], ["O", "2a", 0.2225, 0.9837, 0.3899], ["O", "2a", 0.2716, 0.3151, 0.5873], ["O", "2a", 0.3269, 0.0067, 0.8022], ["O", "2a", 0.3664, 0.7328, 0.1149], ["O", "2a", 0.4128, 0.2374, 0.0617], ["O", "2a", 0.4277, 0.5947, 0.3215], ["O", "2a", 0.4608, 0.6849, 0.5213], ["O", "2a", 0.4964, 0.608, 0.7274]], "relaxed_in": "r²SCAN", "starting_structure": "a calculated one from the Materials Project"}, "values": {"net_doping_per_cm3": [1e+18, 1e+19, 1e+20, 1e+21], "seebeck_coefficient_microvolt_per_K": {"300 K": [723, 524, 327, 135], "600 K": [790, 592, 393, 197], "900 K": [836, 638, 440, 243]}, "seebeck_coefficient_with_scattering_by_density_of_states_microvolt_per_K": {"300 K": [667, 469, 273, 90], "600 K": [752, 554, 356, 161], "900 K": [801, 603, 405, 209]}, "seebeck_coefficient_by_axis_microvolt_per_K": {"best conducting": {"300 K": [732, 533, 336, 141], "600 K": [781, 583, 384, 184], "900 K": [818, 620, 422, 223]}, "second": {"300 K": [714, 516, 319, 131], "600 K": [802, 603, 405, 213], "900 K": [857, 658, 460, 266]}, "third": {"300 K": [709, 511, 313, null], "600 K": [null, null, null, null], "900 K": [null, null, null, null]}}, "conductivity_over_relaxation_time_1e18_per_ohm_m_s": {"300 K": [0.0034, 0.034, 0.34, 2.7], "600 K": [0.0018, 0.018, 0.18, 1.6], "900 K": [null, null, null, null]}, "conductivity_over_relaxation_time_by_axis_1e18_per_ohm_m_s": {"best conducting": {"300 K": [0.0056, 0.056, 0.55, 4.7], "600 K": [0.003, 0.03, 0.29, 2.6], "900 K": [0.0018, 0.018, 0.18, 1.7]}, "second": {"300 K": [0.0026, 0.026, 0.25, 2.0], "600 K": [0.0014, 0.014, 0.14, 1.2], "900 K": [0.001, 0.01, 0.099, 0.93]}, "third": {"300 K": [0.0021, 0.021, 0.21, null], "600 K": [null, null, null, null], "900 K": [null, null, null, null]}}, "fermi_level_below_the_valence_band_top_eV": {"300 K": [-0.16, -0.1, -0.04, 0.03], "600 K": [-0.39, -0.27, -0.15, -0.02], "900 K": [-0.63, -0.45, -0.27, -0.09]}, "conductivity_mass_in_electron_masses": {"300 K": [8.2, 8.2, 8.4, 10], "600 K": [15, 16, 16, 18], "900 K": [null, null, null, null]}, "seebeck_mass_in_electron_masses": {"300 K": [5.9, 5.9, 5.9, 5.2], "600 K": [5.0, 5.0, 4.9, 4.7], "900 K": [4.7, 4.7, 4.7, 4.6]}, "highest_power_factor_over_relaxation_time_1e10_W_per_m_K2_s": {"300 K": 5.6, "600 K": 6.1, "900 K": null}, "doping_at_that_power_factor_per_cm3": {"300 K": 5e+20, "600 K": 1e+21, "900 K": null}, "seebeck_coefficient_at_that_power_factor_microvolt_per_K": {"300 K": 188, "600 K": 197, "900 K": null}, "gap_of_these_bands_eV": 4.6}, "ground_state": {"method": "r²SCAN", "program": "dft", "energy_above_hull_meV_per_atom": 0, "magnetic_order": "none"}, "notes_on_the_results": {"notes": ["The holes are so heavy that they may hop rather than move in bands, which the calculation assumes.", "The bands are r²SCAN's, corrected by a fit to HSE06's own levels at 34 k-points. Near the edges the fit misses a point that is left out of it by about 5 meV, on average.", "The bands have a gap of 4.60 eV, against a gap of 3.59 eV in r²SCAN with spin–orbit coupling.", "The sums count the calculated bands' states within 1.2 eV of the band edges, with BoltzTraP2's limit on the Fermi function's argument (fd._FD_XMAX) set to 60. For the second set, our script finds the mean squared velocity at each energy in bins of 0.005 meV, on up to eight randomly shifted k-meshes.", "BoltzTraP2 interpolated the bands from 335 k-points that symmetry leaves distinct, and misses further points near the edges by about 2 meV. The crystal's lattice planes lie up to 13.3 Å apart, so each k-point near a band edge was put on a line of 16 across the zone, at right angles to those planes. As a check, the sums were repeated with lines of half as many, and with a Fourier series that is smoother from one line to the next, each time with other random shifts. That changes the given tables of Seebeck coefficients and conductivities by 5% or less, with a coefficient's size taken as at least 86 μV/K and at most 500. Any that it changes by over 5%, or doesn't give, is null, as is an axis's coefficient wherever its conductivity is. So is any mass or power factor that rests on one, or itself changes by over 10%, or whose best doping isn't settled.", "The highest power factor is sought among the dopings of 10¹⁷ to 10²¹ per cm³ that give the coefficient the carriers' own sign, and leave the Fermi level within 0.5 eV of the gap. At 600 K it is still rising at one of those limits."]}, "run_times": {"this_property": ["r²SCAN+SOC single point with band energies, 5 runs (44 atoms, 18 k-points): from 41 s (bands at 4 k-points) to 2.3 min (bands at 28 k-points) on 16 vCPUs (AMD EPYC), summing to 7.1 min.", "Gaussian-process model of a hybrid's correction to the bands, 3 runs: 1 to 2 s each on 4 vCPUs (AMD EPYC), summing to 5 s.", "HSE06+SOC single point with band energies, 5 runs (44 atoms, 9 k-points, bands at 6 k-points, light settings): 8.8 to 16 min each on 8 vCPUs (AMD EPYC), summing to 68 min.", "r²SCAN+SOC single point with band energies, 7 runs (44 atoms, 18 k-points): from 2.6 min (bands at 40 k-points) to 22 min (bands at 41 k-points) on 16 vCPUs (Intel Xeon), summing to 52 min.", "BoltzTraP2, band interpolation and Boltzmann transport, 3 runs (44 atoms, 78 bands): from 84 s to 1.9 min (both of those: 335 irreducible k-points) on 4 vCPUs (AMD EPYC), summing to 4.8 min.", "Together these used 25 vCPU-hours."]}}